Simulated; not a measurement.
{"formula": "MgZn3S4", "space_group": "I-42m", "property": "surface energy and band edges", "of": {"face": "(1 0 2)", "termination": "MgZn3S4, with MgZn3S4 at 1.93 Å beneath it as cut"}, "method": {"name": "r²SCAN on a slab, with HSE06 for the band edges that are marked so", "program": "dft", "known_error": "In our tests on ten faces, ionisation energies were on average 0.4 eV off in HSE06 and 0.8 in r²SCAN, and up to 1.1 and 1.7 too low (MgO), and seven faces' affinities 0.3 and 0.4 eV off on average, and up to 0.9 and 1.2; the surface energy is untested."}, "notes": ["The cut breaks 7.1 Zn–S (2.34 Å) and 2.4 Mg–S (2.43 Å) bonds per nm², for the two new faces together.", "The slab is bare and stoichiometric. A learned potential (PET-OMat) chose its cut and starting positions, from which r²SCAN relaxed it, with its middle held. A reconstruction may have been missed.", "The remaining notes are on the crystal's structure and ground state.", "The gap in r²SCAN is typically 20 to 30% too narrow, by our tests."], "structure": {"cell": {"a": 5.459, "c": 10.907}, "sites": [["Mg", "2a", 0, 0, 0], ["Zn", "2b", 0, 0, 0.5], ["Zn", "4d", 0, 0.5, 0.25], ["S", "8i", 0.2423, 0.2423, 0.3718]], "relaxed_in": "r²SCAN", "starting_structure": "a calculated one from the Alexandria database", "slab": {"atoms": 72, "thickness_A": 17.4, "surface_cell": {"a": 5.46, "b": 15.43, "gamma": 90.0}}}, "values": {"surface_energy_J_per_m2": 0.57, "ionisation_energy_eV": 6.45, "electron_affinity_eV": 3.45, "ionisation_energy_hse06_eV": 6.9, "electron_affinity_hse06_eV": 3.28, "gap_at_face_eV": 3.0, "tensile_surface_stress_averaged_over_directions_N_per_m": 0.2, "outer_atoms_move_out_from_slab_middle_A": {"S": 0.12, "Mg": -0.33, "Zn": -0.44}}, "ground_state": {"method": "r²SCAN", "program": "dft", "energy_above_hull_meV_per_atom": 17, "magnetic_order": "none"}, "run_times": {"this_property": ["The learned potential PET-OMat, first guess at the structure, which DFT may not use (8 atoms): 9 s on 4 vCPUs (AMD EPYC).", "The learned potential PET-OMat, screening and relaxations of candidate slabs, 3 runs (at most 128 atoms): from 28 s (1 face) to 4.5 min (13 faces) on 16 vCPUs, summing to 5.6 min.", "r²SCAN relaxation in a fixed cell, 6 runs (cell with vacuum): from 12 s (24 atoms, 9 k-points, 4 steps) to 44 s (72 atoms, 6 k-points, 6 steps) on 16 vCPUs (AMD EPYC), summing to 2.1 min.", "r²SCAN single point, 4 runs (cell with vacuum): from 12 s (40 atoms, 9 k-points) to 37 s (72 atoms, 8 k-points) on 16 vCPUs (AMD EPYC), summing to 87 s.", "r²SCAN single point, 9 runs: from 7 s (8 atoms, 63 k-points) to 40 s (32 atoms, 16 k-points, cell with vacuum) on 4 vCPUs (AMD EPYC), summing to 2.9 min.", "r²SCAN single point with band energies, 3 runs (cell with vacuum): from 27 s (40 atoms, 9 k-points, bands at 13 k-points) to 1.7 min (72 atoms, 8 k-points, bands at 18 k-points) on 16 vCPUs (AMD EPYC), summing to 2.7 min.", "r²SCAN single point with band energies (8 atoms, 75 k-points, bands at 1 k-point): 5 s on 4 vCPUs (AMD EPYC).", "HSE06 single point (8 atoms, 75 k-points): 9 s on 16 vCPUs (AMD EPYC).", "HSE06 single point, 3 runs (cell with vacuum): from 24 s (24 atoms, 4 k-points) to 75 s (48 atoms, 3 k-points) on 16 vCPUs (AMD EPYC), summing to 2.1 min.", "Together these used 3.9 vCPU-hours.", "These runs were for 3 cuts of its faces together."]}}